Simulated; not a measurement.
{"formula": "La3MnAl3Si2", "space_group": "P-62m", "property": "magnetocrystalline anisotropy and orbital moments", "method": {"name": "r²SCAN with spin–orbit coupling, in the projected form, by second variation, summed by tetrahedra", "program": "dft", "known_error": "On 20 ferromagnetic metals in our tests, given their measured structures and orders, it had the measured easy direction for 16 and the anisotropy constant within a factor of two for 10, but another order can reverse its sign. r²SCAN has no unique form for spins that can tilt. On 60 random magnets with small cells, in the DFT code but with smearing, older PAW data and coarser k-meshes, the spin–orbit part in its multicollinear form, which we trust less, differed from the projected form's by a median of 21%, and had the other sign for 6. In the projected form, second variation came within 10% of self-consistent runs for 56 of the 58 of those that had both."}, "notes": ["The anisotropy is for 0 K, and includes the dipolar energy. We haven't tested the orbital moments against measurements.", "The remaining notes are on the crystal's structure and ground state.", "r²SCAN can give a metal moments that are too large, or that the real one lacks, and can choose the wrong order."], "values": {"anisotropy_constant_MJ_per_m3": -0.052, "anisotropy_energy_meV_per_magnetic_atom": -0.065, "easy_plane_at_right_angles_to": "c", "direction_is_clear_of_the_k_point_error": true, "orbital_moments_μB": {"spins along c": {"La": -0.005, "Mn": -0.009}, "spins along a": {"La": -0.001, "Mn": 0.004}}}, "structure": {"cell": {"a": 7.221, "c": 4.452}, "sites": [["La", "3f", 0.4107, 0, 0], ["Mn", "1a", 0, 0, 0], ["Al", "3g", 0.767, 0, 0.5], ["Si", "2d", "1/3", "2/3", 0.5]], "relaxed_in": "r²SCAN", "starting_structure": "a calculated one from the Alexandria database"}, "ground_state": {"method": "r²SCAN", "program": "dft", "energy_above_hull_meV_per_atom": 47, "magnetic_order": "antiferromagnetic"}, "notes_on_the_results": {"notes": ["In the calculated order, spins are opposed in all of the Mn–Mn pairs at 4.45 Å. The real crystal's pattern can be another.", "Spin–orbit coupling is added to the collinear state by second variation. In r²SCAN the spin moments within atomic spheres are Mn ±3.65 μB.", "The spins lie in the plane at right angles to c. Along c they cost 0.065 meV per magnetic atom more, so K = −0.052 MJ/m³, to within about 0.004 from the k-points and how they are summed.", "In meV per magnetic atom, the energy along a less that along c is made of −0.042 from spin–orbit coupling in second variation with smearing, +0.003 from removing the smearing and −0.026 from the dipolar fields between the atoms (without a sample's shape). Half the change in each element's spin–orbit energy is La +0.027, Mn −0.093, Al +0.013, Si +0.008. That splits what two elements cause together equally between them, and would add up to the first part if second order were exact.", "Orbital moments are means over a site's atoms, projected on orthogonalised (Löwdin) atomic orbitals, in second variation, and positive where parallel to the atom's spin.", "The dipolar part is summed over the spin density of the run without spin–orbit coupling. It leaves out each atom's field on itself, taking an atom to be all the points that lie nearest to it. With touching spheres as the atoms, it would be −0.0299 meV per magnetic atom, in place of −0.0265.", "In its projected form, r²SCAN sees the spin density only along the direction that is being tested, so a tilt of the spins away from that direction has no exchange field.", "The finest k-mesh has 1,000 points. The directions' energies are summed on it by tetrahedra, which have no smearing but converge more slowly with the k-mesh. The density, the spin and orbital moments and the elements' shares have a Gaussian smearing of 0.1 eV. The PAW data and the cutoff, of 528 eV, are the defaults of the DFT code."]}, "run_times": {"this_property": ["r²SCAN single point (18 atoms, 5×5×5 k-mesh, spin-polarised): 44 s on 4 vCPUs (Intel Xeon).", "NumPy and SciPy, dipolar sum over the spin density: 13 s on 4 vCPUs (Intel Xeon).", "r²SCAN single point with force-theorem magnetic anisotropy, continued from the converged state (18 atoms, 5×5×5 k-mesh, 10×10×10 k-mesh for the non-self-consistent bands, spin-polarised): 8.0 min on 4 vCPUs (Intel Xeon).", "Together these used 36 vCPU-minutes."]}}